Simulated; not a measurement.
{"formula": "Zr3Al5", "space_group": "Cmcm", "property": "electric field gradients and quadrupole couplings", "method": {"name": "r²SCAN", "program": "dft", "known_error": "In our tests on 74 crystals, 83 quadrupole couplings of various elements lay typically 10% from the measured ones, and within 25% four times in five, though small ones can be far off."}, "notes": ["The gradients are for atoms at rest. Vzz is the tensor's principal value of largest size. A coupling is the size of eQVzz/h, for the isotope's tabulated quadrupole moment Q (Stone, IAEA, INDC(NDS)-0833, 2021). A site's number counts its element's sites in the structure's order."], "caution": "Some of these results are doubtful; see the notes after them.", "structure": {"cell": {"a": 8.933, "b": 7.119, "c": 9.21}, "sites": [["Zr", "4c", 0, 0.1303, 0.25], ["Zr", "8e", 0.2936, 0, 0], ["Al", "4c", 0, 0.5158, 0.25], ["Al", "8f", 0, 0.1845, 0.5497], ["Al", "8g", 0.2098, 0.7897, 0.25]], "relaxed_in": "r²SCAN", "starting_structure": "a guess, made by putting other elements into another crystal's structure, and relaxing or resizing it with learned potentials"}, "values": {"sites": {"Zr1": {"Vzz_1e21_V_per_m2": 1.09, "asymmetry": 0.54, "isotope": "91Zr", "quadrupole_coupling_size_MHz": 4.62, "highest_NQR_line_MHz": 1.32}, "Zr2": {"Vzz_1e21_V_per_m2": 3.86, "asymmetry": 0.34, "isotope": "91Zr", "quadrupole_coupling_size_MHz": 16.4, "highest_NQR_line_MHz": 4.82}, "Al1": {"Vzz_1e21_V_per_m2": -0.55, "asymmetry": 0.46, "Vzz_axis": "along c", "isotope": "27Al", "quadrupole_coupling_size_MHz": 1.94, "highest_NQR_line_MHz": 0.561}, "Al2": {"Vzz_1e21_V_per_m2": 1.16, "asymmetry": 0.19, "Vzz_axis": "towards a neighbouring Al", "isotope": "27Al", "quadrupole_coupling_size_MHz": 4.12, "highest_NQR_line_MHz": 1.23}, "Al3": {"Vzz_1e21_V_per_m2": 1.35, "asymmetry": 0.38, "Vzz_axis": "towards a neighbouring Al", "isotope": "27Al", "quadrupole_coupling_size_MHz": 4.77, "highest_NQR_line_MHz": 1.39}}}, "ground_state": {"method": "r²SCAN", "program": "dft", "energy_above_hull_meV_per_atom": 31, "magnetic_order": "none"}, "notes_on_the_results": {"notes": ["At Al1, a coarser mesh of k-points changes the gradient by 5%.", "By Löwdin's projections, Al1's p orbital along the axis of Vzz holds 0.79 electrons, and the two across it 0.72 each on average; Al2's p orbital along the axis of Vzz holds 0.71 electrons, and the two across it 0.82 each on average; Al3's p orbital along the axis of Vzz holds 0.71 electrons, and the two across it 0.81 each on average. These counts move charge from anions to cations, so they compare only between sites with like neighbours, and to about 0.03 electron. In our tests an imbalance of under 0.2 electron followed the gradient poorly.", "At Zr1 and Zr2, a coarser mesh of k-points may change the gradient by up to a quarter, or by 0.04 × 10²¹ V/m² where it is small.", "The remaining notes are on the crystal's structure and ground state.", "Learned potentials relaxed some other structures of this formula and put them higher, and DFT didn't calculate them, so one may still be lower."]}, "run_times": {"this_property": ["r²SCAN single point with electric field gradients, 2 runs (16 atoms): 9 s (294 k-points) and 12 s (648 k-points) on 16 vCPUs (AMD EPYC).", "r²SCAN single point (16 atoms, 294 k-points): 10 s on 16 vCPUs (AMD EPYC).", "Together these used 8.3 vCPU-minutes."]}}